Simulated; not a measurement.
{"formula": "ZnSnO3", "space_group": "R-3", "property": "orbital make-up of the electronic states", "method": {"name": "r²SCAN, with Löwdin's projections of the states", "program": "our DFT code", "known_error": "In our tests on 61 crystals, our DFT code and VASP agreed within 0.05 eV on a centre and 1 point on a share nine times in ten, but another choice of orbitals often changes a share by 10 to 60% of itself, and typically moves a centre by 0.1 eV, or by 0.3 for an early metal's d and 0.7 for a metal's p."}, "notes": ["Our DFT code projects the states on free atoms' orbitals, made orthogonal by Löwdin's method, and our own script averages over energy, so counts and shares are approximate.", "A shell's centre is the mean energy of the middle 80% of its filled states, over all its element's atoms, and its marks are the means around their 10% and 90% points. Its count includes its share of the bonds, so a formally empty shell has one too.", "What a shell has below the lowest energy that is counted, as in the 2s bands of N, O and F, is left out, so its count can be short.", "In our tests against measurement (in arXiv:1505.05245 and arXiv:2007.11150), r²SCAN put the d states of Zn and Cd 1.6 to 3.2 eV too high.", "Energies are from the valence-band top, and states are counted down to −12 eV, or −17 for Zn 3d and Sn 5s. A shell may have gaps between its marks, so its centre is a mean and needn't be a level. Weight in a distant band can pull a mark far out, and the centre too.", "The shares of the highest filled and the lowest empty state are means over any states that are degenerate with them. Those within 0.3 eV can differ, since a flatter band nearby can outweigh that state.", "These states are calculated without spin–orbit coupling, which would split Sn 5p.", "The remaining notes are on the crystal's structure and ground state.", "A real form can lie above another if it is made at high pressure or temperature. DFT can also misrank two forms, as r²SCAN puts rutile above anatase, and hcp Co above bcc.", "The gap of an oxide of Zn, Cd, In or tetravalent Sn in r²SCAN is often half the real one."], "caution": "Some of these results are doubtful; see the notes after them.", "values": {"filled_shells": {"Zn 3d": {"electrons_per_atom": 10.0, "centre_eV": -3.94, "lower_mark_eV": -4.9, "upper_mark_eV": -2.0}, "Sn 5s": {"electrons_per_atom": 0.7, "centre_eV": -6.21, "lower_mark_eV": -6.8, "upper_mark_eV": -3.4}, "Sn 5p": {"electrons_per_atom": 0.9, "centre_eV": -3.68, "lower_mark_eV": -5.3, "upper_mark_eV": -1.7}, "O 2p": {"electrons_per_atom": 5.1, "centre_eV": -2.32, "lower_mark_eV": -5.5, "upper_mark_eV": -0.4}}, "shares_within_0.3_eV_of_the_valence_band_top_percent": {"O 2p": 84, "Zn 3d": 14, "the rest": 2}, "shares_within_0.3_eV_of_the_conduction_band_bottom_percent": {"Sn 5s": 30, "O 2p": 9, "Sn 5p": 1, "the rest": 59}, "shares_of_the_highest_filled_state_percent": {"O 2p": 85, "Zn 3d": 14, "the rest": 1}, "shares_of_the_lowest_empty_state_percent": {"Sn 5s": 31, "O 2p": 4, "the rest": 64}}, "structure": {"cell": {"a": 5.299, "c": 14.06}, "sites": [["Zn", "6c", 0, 0, 0.1352], ["Sn", "6c", 0, 0, 0.3503], ["O", "18f", 0.0074, 0.3061, 0.2519]], "relaxed_in": "r²SCAN", "starting_structure": "a calculated one from the Materials Project"}, "ground_state": {"method": "r²SCAN", "program": "our DFT code", "energy_above_hull_meV_per_atom": 55, "magnetic_order": "none"}, "notes_on_the_results": {"notes": ["The rest of the states lies in shells that aren't named, such as most elements' outer s, or in no orbital, as between the atoms. At the conduction-band bottom it is so large that the named shells are a poor description. Most metals' empty p shells aren't projected on, so their neighbours' counts and shares take in part of that weight.", "The remaining notes are on the crystal's structure and ground state.", "Another structure of this formula, one from the Materials Project in space group R3c, lies 23 meV per atom below the crystal."]}, "run_times": {"this_property": ["Our DFT code, r²SCAN single point with density of states (10 atoms, 6×6×6 k-mesh, 13×13×13 k-mesh for the density of states): 15 s on 16 vCPUs (AMD EPYC)."]}}